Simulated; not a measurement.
{"formula": "MgAu2Ga", "space_group": "P6_3/mmc", "property": "Seebeck coefficient against doping and temperature", "of": {"carriers": "holes"}, "method": {"name": "Boltzmann equation at a constant relaxation time, on r²SCAN's bands with spin–orbit coupling", "program": "The DFT code and BoltzTraP2 26.3.1", "known_error": "In our tests on six undoped semimetals at 300 K, it had the wrong sign in four, and missed the measured coefficients by 9 to 177 μV/K. In later tests with the DFT code on ScAs and WSi₂, whose bands overlap by over 1 eV, it had the right signs, and missed their small coefficients by up to 7 μV/K. Our only test on a doped crystal whose bands overlap by over 0.1 eV in r²SCAN was Cu₃SbSe₄, which is really a semiconductor, and there it missed measured coefficients by up to 340 μV/K."}, "notes": ["Each mass is that of one parabolic band with as many holes and the same conductivity or Seebeck coefficient. Those are of the holes alone, and count the undoped crystal's own among them. The Seebeck mass is null where no such band was found.", "The values without an axis are for grains of all orientations side by side.", "While one sign of carrier conducts, the coefficient depends on how the relaxation time changes with energy, and not on its length. The second set of values has scattering in proportion to the density of states, which in doped crystals missed measurements by more, nearly always falling short, and sometimes had the wrong sign. Among undoped semimetals it had the measured sign in CoSi, NbP, NbAs, TaAs and ScAs, but on r²SCAN's bands not in Fe₂VAl.", "Doping only moves the Fermi level in the static crystal's bands, which is crude at 10²¹ per cm³. Phonon drag and polarons are left out, and whether the crystal can be so doped or so heated isn't calculated."], "caution": "Some of these results are doubtful; see the notes after them.", "values": {"seebeck_coefficient_microvolt_per_K": null}, "structure": {"cell": {"a": 4.387, "c": 8.682}, "sites": [["Mg", "2c", "1/3", "2/3", 0.25], ["Au", "4f", "1/3", "2/3", 0.5897], ["Ga", "2a", 0, 0, 0]], "relaxed_in": "r²SCAN", "starting_structure": "a measured one from the Crystallography Open Database"}, "ground_state": {"method": "r²SCAN", "program": "dft", "energy_above_hull_meV_per_atom": 0, "magnetic_order": "none"}, "notes_on_the_results": {"notes": ["The interpolation misses further points by about 18 meV, which is more than our check allows. So the figures are only a guide, and aren't counted as this crystal's values.", "The undoped crystal's own electrons and holes change the coefficient by 10 μV/K or more up to 10²⁰ per cm³ at 300 K, up to 10²¹ at 600 K and up to 10²¹ at 900 K, and the second set's often at heavier doping and lower temperature too. Those values hang on the overlap, and on giving electrons and holes the same relaxation time. r²SCAN can close a real gap.", "The bands have an overlap of 4.08 eV, against an overlap of 4.55 eV without spin–orbit coupling. A narrow gap or an overlap can change much with the method, and these results with it.", "Within 0.3 eV of their top, the valence bands have maxima at A (one valley) and at a point near k = (0, 0, 0.21) (2 valleys, 0.16 eV lower). Here k is in the reciprocal axes of the conventional cell. Valleys with a barrier of under 15 meV between them count as one.", "BoltzTraP2 interpolated the bands from 731 k-points that symmetry leaves distinct, and misses further points in and around the overlap by about 18 meV.", "If the real crystal has a gap, even HSE06 may leave it too narrow or closed, since the structure was relaxed without one, which can move the bonds that set it.", "The undoped values hang on the overlap, and the coefficient above all on the assumption that electrons and holes have the same relaxation time. At 300, 600 and 900 K the two sets disagree even in its sign, so the bands alone don't settle it.", "The highest power factor is sought among the dopings of 10¹⁷ to 10²¹ per cm³ that give the coefficient the carriers' own sign, and leave the Fermi level within 0.5 eV of the overlap. At 300, 600 and 900 K it is still rising at one of those limits. At 300, 600 and 900 K its coefficient is under 100 μV/K in size, so the carriers' own conduction of heat would leave a poor thermoelectric."]}, "run_times": {"this_property": ["r²SCAN+SOC single point with band energies, 4 runs (8 atoms, 500 k-points): from 15 s (bands at 36 k-points) to 49 s (bands at 256 k-points) on 16 vCPUs (AMD EPYC), summing to 2.3 min.", "BoltzTraP2, band interpolation and Boltzmann transport (8 atoms, 11 bands, 731 irreducible k-points): 43 s on 4 vCPUs (AMD EPYC).", "BoltzTraP2, band interpolation and search for valleys (8 atoms, 11 bands, 731 irreducible k-points): 33 s on 4 vCPUs (AMD EPYC).", "Together these used 42 vCPU-minutes."]}}